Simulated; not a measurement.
{"formula": "Sc2Mg3Fe2", "space_group": "Cmmm", "property": "electric field gradients and quadrupole couplings", "method": {"name": "r²SCAN", "program": "dft", "known_error": "In our tests on 74 crystals, none a known magnet or with a U, 83 quadrupole couplings lay typically 10% from the measured ones, but small ones can be far off, and in four salts with nearly degenerate d orbitals Fe's Mössbauer splittings were mostly 1.6 to 3 times too large."}, "notes": ["The gradients are for atoms at rest. Vzz is the tensor's principal value of largest size. A coupling is the size of eQVzz/h, for the isotope's tabulated quadrupole moment Q (Stone, IAEA, INDC(NDS)-0833, 2021). A site's number counts its element's sites in the structure's order.", "The gradients are those of the magnetic state, whose order, uneven filling of the orbitals or slight distortion can give a site a gradient or an asymmetry that the structure's symmetry forbids. Where it makes a site's atoms differ, the largest is given. An NQR line leaves out the hyperfine field of that order, which would split it.", "The remaining notes are on the crystal's structure and ground state.", "r²SCAN puts the magnetic metals Cr, Fe and Co too low in energy beside many of their compounds, so one that has been made can seem unstable, most of all where that element is among its competing phases.", "r²SCAN can give a metal moments that are too large, or that the real one lacks, and can choose the wrong order."], "caution": "Some of these results are doubtful; see the notes after them.", "structure": {"cell": {"a": 3.833, "b": 21.285, "c": 3.413}, "sites": [["Sc", "4i", 0, 0.1758, 0], ["Mg", "2a", 0, 0, 0], ["Mg", "4j", 0, 0.4164, 0.5], ["Fe", "4j", 0, 0.282, 0.5]], "relaxed_in": "r²SCAN", "starting_structure": "a guess, made by putting other elements into a structure that a learned potential had relaxed, and scaling its cell"}, "values": {"sites": {"Sc": {"Vzz_1e21_V_per_m2": -1.9, "asymmetry": 0.96, "Vzz_axis": "along c", "isotope": "45Sc", "quadrupole_coupling_size_MHz": 10.1, "highest_NQR_line_MHz": 1.95}, "Mg1": {"Vzz_1e21_V_per_m2": -0.55, "asymmetry": 0.17, "isotope": "25Mg", "quadrupole_coupling_size_MHz": 2.62, "highest_NQR_line_MHz": 0.782}, "Mg2": {"Vzz_1e21_V_per_m2": -0.94, "asymmetry": 0.13, "isotope": "25Mg", "quadrupole_coupling_size_MHz": 4.5, "highest_NQR_line_MHz": 1.35}, "Fe": {"Vzz_1e21_V_per_m2": 6.34, "asymmetry": 0.29}}}, "ground_state": {"method": "r²SCAN", "program": "dft", "energy_above_hull_meV_per_atom": 82, "magnetic_order": "antiferromagnetic"}, "notes_on_the_results": {"notes": ["At Mg1, Mg2 and Fe, a coarser mesh of k-points may change the gradient by up to a quarter, or by 0.04 × 10²¹ V/m² where it is small.", "Where the asymmetry is near 1, Vzz's sign and axis say little."]}, "run_times": {"this_property": ["r²SCAN single point with electric field gradients, 2 runs (14 atoms, spin-polarised): 27 s (336 k-points) and 40 s (672 k-points) on 16 vCPUs (AMD EPYC)."]}}